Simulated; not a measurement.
{"formula": "Y4IrTeSe2", "space_group": "P2/m", "property": "plasma frequency and Fermi velocity", "method": {"name": "r²SCAN+rVV10", "program": "The DFT code and BoltzTraP2 26.3.1", "known_error": "In our tests on 28 metals, its plasma frequencies missed the measured ones by 13% in the median and were mostly too high, most of all in the magnets Fe and FeSn, at 1.7 and 2.6 times the measured."}, "notes": ["BoltzTraP2 interpolated the bands from 154 irreducible k-points. The sums over the Fermi surface are at 300 K, without spin–orbit coupling. The plasma frequency is Drude's, unscreened. All electrons are taken to have one mean free path λ, which isn't calculated. Correlations that make electrons heavier are left out.", "These are the figures of the magnetic order that is given, and can change much with that order."], "caution": "The crystal's structure or ground state is in some doubt; see the notes after the results.", "values": {"plasma_frequency_eV": 2.28, "rms_fermi_velocity_1e5_m_per_s": 3.35, "resistivity_times_mean_free_path_1e-16_ohm_m2": 33.4, "lowest_plasma_frequency_eV": 1.26, "highest_plasma_frequency_eV": 2.84, "resistivity_times_mean_free_path_along_best_axis_1e-16_ohm_m2": 21.1, "resistivity_times_mean_free_path_along_worst_axis_1e-16_ohm_m2": 106}, "structure": {"cell": {"a": 7.244, "b": 4.066, "c": 7.343, "beta": 108.83}, "sites": [["Y", "2m", 0.2457, 0, 0.7794], ["Y", "2n", 0.2316, 0.5, 0.2212], ["Ir", "1a", 0, 0, 0], ["Te", "1f", 0, 0.5, 0.5], ["Se", "1e", 0.5, 0.5, 0], ["Se", "1g", 0.5, 0, 0.5]], "relaxed_in": "r²SCAN+rVV10", "starting_structure": "a calculated one from the Alexandria database"}, "ground_state": {"method": "r²SCAN+rVV10", "program": "dft", "energy_above_hull_meV_per_atom": 75, "magnetic_order": "antiferromagnetic"}, "notes_on_the_results": {"notes": ["The plasma frequency is 2.84 eV along b, 2.43 at 8° from the normal to the ab plane and 1.26 at 8° from a, with a root mean square of 2.28. On their own k-mesh, these sums have 0.45 states per eV and atom at the Fermi level.", "The resistivity times λ is 21.1 × 10⁻¹⁶ Ω m² along b, 30.2 at 9° from c and 106 at 9° from the normal to the bc plane, with a harmonic mean of 33.4.", "The remaining notes are on the crystal's structure and ground state.", "Only some starts reach its moments, and DFT often gives such a metal moments that the real one lacks, so this one's may not be real."]}, "run_times": {"this_property": ["r²SCAN+rVV10 single point with band energies, 3 runs (16 atoms, 216 k-points, spin-polarised): from 65 s (bands at 154 k-points) to 1.9 min (bands at 320 k-points) on 16 vCPUs, summing to 4.7 min.", "BoltzTraP2, band interpolation and Boltzmann transport, 2 runs (16 atoms, 12 bands): 2 s (64 irreducible k-points) and 3 s (154 irreducible k-points) on 4 vCPUs (Intel Xeon).", "Together these used 75 vCPU-minutes."]}}